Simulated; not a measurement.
{"series": "on α-cristobalite SiO₂(101) with 4.9 single silanols per nm²: first GaL₃ binds at O–H and loses L as HL; and in this step an H atom takes the grafted group's L, as HL", "what_changes": "the ligand L", "about": "These values are gathered from the members' own records, and the series may have further members that aren't given here. A pair of members is compared in the methods that have both. The methods disagree on it if two put it in opposite orders, each by more than any stated margin, and it's otherwise too close to tell if one is within that margin. Signs are counted likewise. A percentage is null where the mean size is within the margin. Agreement between methods doesn't show that they're right.", "quantities": [{"quantity": "the barrier from the lowest earlier minimum on the surface to the saddle, in eV", "methods_and_checks": [{"for": ["Cl"], "about": "Plane-wave PAW DFT on slabs in the DFT code, with no zero-point terms. A learned potential proposed the structures, r²SCAN+rVV10 converged them, and any other method is a single point on those. This sort of step hasn't been checked against measurements. Where 17 of our saddles' energies from the gas were set against experiments, mostly for small molecules on silicon and metals, r²SCAN+rVV10 was off by 0.38 eV on average (70% of their mean size), and too low in 16. On the same structures the error was 0.30 eV (55%) in rev-vdW-DF2, 0.28 eV (51%) in RPBE. RPBE has no dispersion term, so can put a state that dispersion binds, as it does a large adsorbed molecule, far too high. The methods' agreement is therefore also counted without it."}, {"for": ["NMe₂"], "about": "Plane-wave PAW DFT on slabs in the DFT code, with no zero-point terms. A learned potential proposed the structures, r²SCAN+rVV10 converged them, and any other method is a single point on those. This sort of step hasn't been checked against measurements. Where 17 of our saddles' energies from the gas were set against experiments, mostly for small molecules on silicon and metals, r²SCAN+rVV10 was off by 0.38 eV on average (70% of their mean size), and too low in 16. On the same structures the error was 0.30 eV (55%) in rev-vdW-DF2, 0.28 eV (51%) in RPBE. RPBE has no dispersion term, so can put a state that dispersion binds, as it does a large adsorbed molecule, far too high. The methods' agreement is therefore also counted without it. A value “on a cluster” is a hybrid's on the slab, corrected to the named method on a cluster that is cut from it, and so isn't independent of that hybrid's."}], "members": [{"member": "Cl", "note": "Its radical was aimed by rule, with no wider search.", "r²SCAN+rVV10": 0.4, "HSE06-D3(BJ)": 0.48, "rev-vdW-DF2": 0.16, "RPBE": 0.16, "ωB97M-V": 0.62}, {"member": "NMe₂", "note": "Its own record lists a doubt. Its radical was aimed by rule. Its saddle is very loose, or another motion's.", "r²SCAN+rVV10": 0.12, "CCSD(T) on a cluster": 0.13, "HSE06-D3(BJ)": 0.16, "rev-vdW-DF2": 0.11, "RPBE": 0.09, "ωB97M-V": 0.16}], "agreement": {"margin": 0.03, "all methods but RPBE and CCSD(T) on a cluster": {"on_each_member's_sign": {"agree": 2, "disagree": 0}, "on_each_pair's_order": {"agree": 1, "disagree": 0}}, "all methods": {"on_each_member's_sign": {"agree": 2, "disagree": 0}, "on_each_pair's_order": {"agree": 1, "disagree": 0}}, "HSE06-D3(BJ) against r²SCAN+rVV10": {"on_each_member's_sign": {"agree": 2, "disagree": 0}, "on_each_pair's_order": {"agree": 1, "disagree": 0}, "mean_difference": 0.06, "mean_absolute_difference_as_percent_of_the_mean_size": 23.1, "mean_absolute_difference_in_changes_between_members_as_percent_of_their_mean_size": 14.3}, "rev-vdW-DF2 against r²SCAN+rVV10": {"on_each_member's_sign": {"agree": 2, "disagree": 0}, "on_each_pair's_order": {"agree": 1, "disagree": 0}, "mean_difference": -0.125, "mean_absolute_difference_as_percent_of_the_mean_size": 48.1, "mean_absolute_difference_in_changes_between_members_as_percent_of_their_mean_size": 82.1}, "ωB97M-V against r²SCAN+rVV10": {"on_each_member's_sign": {"agree": 2, "disagree": 0}, "on_each_pair's_order": {"agree": 1, "disagree": 0}, "mean_difference": 0.13, "mean_absolute_difference_as_percent_of_the_mean_size": 50.0, "mean_absolute_difference_in_changes_between_members_as_percent_of_their_mean_size": 64.3}, "RPBE against r²SCAN+rVV10": {"on_each_member's_sign": {"agree": 2, "disagree": 0}, "on_each_pair's_order": {"agree": 1, "disagree": 0}, "mean_difference": -0.135, "mean_absolute_difference_as_percent_of_the_mean_size": 51.9, "mean_absolute_difference_in_changes_between_members_as_percent_of_their_mean_size": 75.0}}}, {"quantity": "the largest rise on the whole way from the reactants to the products, any desorption included, in eV", "methods_and_checks": [{"for": ["Cl"], "about": "Plane-wave PAW DFT on slabs in the DFT code, with no zero-point terms. A learned potential proposed the structures, r²SCAN+rVV10 converged them, and any other method is a single point on those. This sort of step hasn't been checked against measurements. Where 17 of our saddles' energies from the gas were set against experiments, mostly for small molecules on silicon and metals, r²SCAN+rVV10 was off by 0.38 eV on average (70% of their mean size), and too low in 16. On the same structures the error was 0.30 eV (55%) in rev-vdW-DF2, 0.28 eV (51%) in RPBE. RPBE has no dispersion term, so can put a state that dispersion binds, as it does a large adsorbed molecule, far too high. The methods' agreement is therefore also counted without it."}, {"for": ["NMe₂"], "about": "Plane-wave PAW DFT on slabs in the DFT code, with no zero-point terms. A learned potential proposed the structures, r²SCAN+rVV10 converged them, and any other method is a single point on those. This sort of step hasn't been checked against measurements. Where 17 of our saddles' energies from the gas were set against experiments, mostly for small molecules on silicon and metals, r²SCAN+rVV10 was off by 0.38 eV on average (70% of their mean size), and too low in 16. On the same structures the error was 0.30 eV (55%) in rev-vdW-DF2, 0.28 eV (51%) in RPBE. RPBE has no dispersion term, so can put a state that dispersion binds, as it does a large adsorbed molecule, far too high. The methods' agreement is therefore also counted without it. A value “on a cluster” is a hybrid's on the slab, corrected to the named method on a cluster that is cut from it, and so isn't independent of that hybrid's."}], "members": [{"member": "Cl", "note": "Its radical was aimed by rule, with no wider search.", "r²SCAN+rVV10": 0.4, "HSE06-D3(BJ)": 0.48, "rev-vdW-DF2": 0.37, "RPBE": 0.22, "ωB97M-V": 0.64}, {"member": "NMe₂", "note": "Its own record lists a doubt. Its radical was aimed by rule.", "r²SCAN+rVV10": 0.96, "CCSD(T) on a cluster": 0.99, "HSE06-D3(BJ)": 0.93, "rev-vdW-DF2": 0.85, "RPBE": 0.31, "ωB97M-V": 0.94}], "agreement": {"margin": 0.03, "all methods but RPBE and CCSD(T) on a cluster": {"on_each_member's_sign": {"agree": 2, "disagree": 0}, "on_each_pair's_order": {"agree": 1, "disagree": 0}}, "all methods": {"on_each_member's_sign": {"agree": 2, "disagree": 0}, "on_each_pair's_order": {"agree": 1, "disagree": 0}}, "HSE06-D3(BJ) against r²SCAN+rVV10": {"on_each_member's_sign": {"agree": 2, "disagree": 0}, "on_each_pair's_order": {"agree": 1, "disagree": 0}, "mean_difference": 0.025, "mean_absolute_difference_as_percent_of_the_mean_size": 8.1, "mean_absolute_difference_in_changes_between_members_as_percent_of_their_mean_size": 19.6}, "rev-vdW-DF2 against r²SCAN+rVV10": {"on_each_member's_sign": {"agree": 2, "disagree": 0}, "on_each_pair's_order": {"agree": 1, "disagree": 0}, "mean_difference": -0.07, "mean_absolute_difference_as_percent_of_the_mean_size": 10.3, "mean_absolute_difference_in_changes_between_members_as_percent_of_their_mean_size": 14.3}, "ωB97M-V against r²SCAN+rVV10": {"on_each_member's_sign": {"agree": 2, "disagree": 0}, "on_each_pair's_order": {"agree": 1, "disagree": 0}, "mean_difference": 0.11, "mean_absolute_difference_as_percent_of_the_mean_size": 19.1, "mean_absolute_difference_in_changes_between_members_as_percent_of_their_mean_size": 46.4}, "RPBE against r²SCAN+rVV10": {"on_each_member's_sign": {"agree": 2, "disagree": 0}, "on_each_pair's_order": {"agree": 1, "disagree": 0}, "mean_difference": -0.415, "mean_absolute_difference_as_percent_of_the_mean_size": 61.0, "mean_absolute_difference_in_changes_between_members_as_percent_of_their_mean_size": 83.9}}}, {"quantity": "the saddle's energy from the gas, in eV", "methods_and_checks": [{"for": ["Cl"], "about": "Plane-wave PAW DFT on slabs in the DFT code, with no zero-point terms. A learned potential proposed the structures, r²SCAN+rVV10 converged them, and any other method is a single point on those. This sort of step hasn't been checked against measurements. Where 17 of our saddles' energies from the gas were set against experiments, mostly for small molecules on silicon and metals, r²SCAN+rVV10 was off by 0.38 eV on average (70% of their mean size), and too low in 16. On the same structures the error was 0.30 eV (55%) in rev-vdW-DF2, 0.28 eV (51%) in RPBE. RPBE has no dispersion term, so can put a state that dispersion binds, as it does a large adsorbed molecule, far too high. The methods' agreement is therefore also counted without it."}, {"for": ["NMe₂"], "about": "Plane-wave PAW DFT on slabs in the DFT code, with no zero-point terms. A learned potential proposed the structures, r²SCAN+rVV10 converged them, and any other method is a single point on those. This sort of step hasn't been checked against measurements. Where 17 of our saddles' energies from the gas were set against experiments, mostly for small molecules on silicon and metals, r²SCAN+rVV10 was off by 0.38 eV on average (70% of their mean size), and too low in 16. On the same structures the error was 0.30 eV (55%) in rev-vdW-DF2, 0.28 eV (51%) in RPBE. RPBE has no dispersion term, so can put a state that dispersion binds, as it does a large adsorbed molecule, far too high. The methods' agreement is therefore also counted without it. A value “on a cluster” is a hybrid's on the slab, corrected to the named method on a cluster that is cut from it, and so isn't independent of that hybrid's."}], "members": [{"member": "Cl", "note": "Its radical was aimed by rule, with no wider search.", "r²SCAN+rVV10": 0.3, "HSE06-D3(BJ)": 0.43, "rev-vdW-DF2": 0.07, "RPBE": 0.22, "ωB97M-V": 0.64}, {"member": "NMe₂", "note": "Its own record lists a doubt. Its radical was aimed by rule. Its saddle is very loose, or another motion's.", "r²SCAN+rVV10": 0.01, "CCSD(T) on a cluster": 0.13, "HSE06-D3(BJ)": 0.12, "rev-vdW-DF2": 0.01, "RPBE": 0.19, "ωB97M-V": 0.18}], "agreement": {"margin": 0.03, "all methods but RPBE and CCSD(T) on a cluster": {"on_each_member's_sign": {"agree": 1, "disagree": 0, "too_close_to_tell": 1}, "on_each_pair's_order": {"agree": 1, "disagree": 0}}, "all methods": {"on_each_member's_sign": {"agree": 1, "disagree": 0, "too_close_to_tell": 1}, "on_each_pair's_order": {"agree": 0, "disagree": 0, "too_close_to_tell": 1}}, "HSE06-D3(BJ) against r²SCAN+rVV10": {"on_each_member's_sign": {"agree": 1, "disagree": 0, "too_close_to_tell": 1}, "on_each_pair's_order": {"agree": 1, "disagree": 0}, "mean_difference": 0.12, "mean_absolute_difference_as_percent_of_the_mean_size": 77.4, "mean_absolute_difference_in_changes_between_members_as_percent_of_their_mean_size": 6.9}, "rev-vdW-DF2 against r²SCAN+rVV10": {"on_each_member's_sign": {"agree": 1, "disagree": 0, "too_close_to_tell": 1}, "on_each_pair's_order": {"agree": 1, "disagree": 0}, "mean_difference": -0.115, "mean_absolute_difference_as_percent_of_the_mean_size": 74.2, "mean_absolute_difference_in_changes_between_members_as_percent_of_their_mean_size": 79.3}, "ωB97M-V against r²SCAN+rVV10": {"on_each_member's_sign": {"agree": 1, "disagree": 0, "too_close_to_tell": 1}, "on_each_pair's_order": {"agree": 1, "disagree": 0}, "mean_difference": 0.255, "mean_absolute_difference_as_percent_of_the_mean_size": 164.5, "mean_absolute_difference_in_changes_between_members_as_percent_of_their_mean_size": 58.6}, "RPBE against r²SCAN+rVV10": {"on_each_member's_sign": {"agree": 1, "disagree": 0, "too_close_to_tell": 1}, "on_each_pair's_order": {"agree": 0, "disagree": 0, "too_close_to_tell": 1}, "mean_difference": 0.05, "mean_absolute_difference_as_percent_of_the_mean_size": 83.9, "mean_absolute_difference_in_changes_between_members_as_percent_of_their_mean_size": 89.7}}}, {"quantity": "the adsorption energy, in eV", "methods_and_checks": [{"for": ["Cl"], "about": "Plane-wave PAW DFT on slabs in the DFT code, with no zero-point terms. A learned potential proposed the structures, r²SCAN+rVV10 converged them, and any other method is a single point on those. This sort of step hasn't been checked against measurements. Where 17 of our saddles' energies from the gas were set against experiments, mostly for small molecules on silicon and metals, r²SCAN+rVV10 was off by 0.38 eV on average (70% of their mean size), and too low in 16. On the same structures the error was 0.30 eV (55%) in rev-vdW-DF2, 0.28 eV (51%) in RPBE. RPBE has no dispersion term, so can put a state that dispersion binds, as it does a large adsorbed molecule, far too high. The methods' agreement is therefore also counted without it."}, {"for": ["NMe₂"], "about": "Plane-wave PAW DFT on slabs in the DFT code, with no zero-point terms. A learned potential proposed the structures, r²SCAN+rVV10 converged them, and any other method is a single point on those. This sort of step hasn't been checked against measurements. Where 17 of our saddles' energies from the gas were set against experiments, mostly for small molecules on silicon and metals, r²SCAN+rVV10 was off by 0.38 eV on average (70% of their mean size), and too low in 16. On the same structures the error was 0.30 eV (55%) in rev-vdW-DF2, 0.28 eV (51%) in RPBE. RPBE has no dispersion term, so can put a state that dispersion binds, as it does a large adsorbed molecule, far too high. The methods' agreement is therefore also counted without it. A value “on a cluster” is a hybrid's on the slab, corrected to the named method on a cluster that is cut from it, and so isn't independent of that hybrid's."}], "members": [{"member": "Cl", "note": "Its radical was aimed by rule, with no wider search.", "r²SCAN+rVV10": -0.1, "HSE06-D3(BJ)": -0.05, "rev-vdW-DF2": -0.09, "RPBE": 0.06, "ωB97M-V": 0.02}, {"member": "NMe₂", "note": "Its own record lists a doubt. Its radical was aimed by rule.", "r²SCAN+rVV10": -0.11, "CCSD(T) on a cluster": 0.0, "HSE06-D3(BJ)": -0.05, "rev-vdW-DF2": -0.1, "RPBE": 0.1, "ωB97M-V": 0.02}], "agreement": {"margin": 0.03, "all methods but RPBE and CCSD(T) on a cluster": {"on_each_member's_sign": {"agree": 0, "disagree": 0, "too_close_to_tell": 2}, "on_each_pair's_order": {"agree": 0, "disagree": 0, "too_close_to_tell": 1}}, "all methods": {"on_each_member's_sign": {"agree": 0, "disagree": 2}, "on_each_pair's_order": {"agree": 0, "disagree": 0, "too_close_to_tell": 1}}, "HSE06-D3(BJ) against r²SCAN+rVV10": {"on_each_member's_sign": {"agree": 2, "disagree": 0}, "on_each_pair's_order": {"agree": 0, "disagree": 0, "too_close_to_tell": 1}, "mean_difference": 0.055, "mean_absolute_difference_as_percent_of_the_mean_size": 52.4, "mean_absolute_difference_in_changes_between_members_as_percent_of_their_mean_size": null}, "rev-vdW-DF2 against r²SCAN+rVV10": {"on_each_member's_sign": {"agree": 2, "disagree": 0}, "on_each_pair's_order": {"agree": 0, "disagree": 0, "too_close_to_tell": 1}, "mean_difference": 0.01, "mean_absolute_difference_as_percent_of_the_mean_size": 9.5, "mean_absolute_difference_in_changes_between_members_as_percent_of_their_mean_size": null}, "ωB97M-V against r²SCAN+rVV10": {"on_each_member's_sign": {"agree": 0, "disagree": 0, "too_close_to_tell": 2}, "on_each_pair's_order": {"agree": 0, "disagree": 0, "too_close_to_tell": 1}, "mean_difference": 0.125, "mean_absolute_difference_as_percent_of_the_mean_size": 119.0, "mean_absolute_difference_in_changes_between_members_as_percent_of_their_mean_size": null}, "RPBE against r²SCAN+rVV10": {"on_each_member's_sign": {"agree": 0, "disagree": 2}, "on_each_pair's_order": {"agree": 0, "disagree": 0, "too_close_to_tell": 1}, "mean_difference": 0.185, "mean_absolute_difference_as_percent_of_the_mean_size": 176.2, "mean_absolute_difference_in_changes_between_members_as_percent_of_their_mean_size": null}}}, {"quantity": "the reaction energy, in eV", "methods_and_checks": [{"for": ["Cl"], "about": "Plane-wave PAW DFT on slabs in the DFT code, with no zero-point terms. A learned potential proposed the structures, r²SCAN+rVV10 converged them, and any other method is a single point on those. This sort of step hasn't been checked against measurements. Where 17 of our saddles' energies from the gas were set against experiments, mostly for small molecules on silicon and metals, r²SCAN+rVV10 was off by 0.38 eV on average (70% of their mean size), and too low in 16. On the same structures the error was 0.30 eV (55%) in rev-vdW-DF2, 0.28 eV (51%) in RPBE. RPBE has no dispersion term, so can put a state that dispersion binds, as it does a large adsorbed molecule, far too high. The methods' agreement is therefore also counted without it."}, {"for": ["NMe₂"], "about": "Plane-wave PAW DFT on slabs in the DFT code, with no zero-point terms. A learned potential proposed the structures, r²SCAN+rVV10 converged them, and any other method is a single point on those. This sort of step hasn't been checked against measurements. Where 17 of our saddles' energies from the gas were set against experiments, mostly for small molecules on silicon and metals, r²SCAN+rVV10 was off by 0.38 eV on average (70% of their mean size), and too low in 16. On the same structures the error was 0.30 eV (55%) in rev-vdW-DF2, 0.28 eV (51%) in RPBE. RPBE has no dispersion term, so can put a state that dispersion binds, as it does a large adsorbed molecule, far too high. The methods' agreement is therefore also counted without it. A value “on a cluster” is a hybrid's on the slab, corrected to the named method on a cluster that is cut from it, and so isn't independent of that hybrid's."}], "members": [{"member": "Cl", "note": "Its radical was aimed by rule, with no wider search.", "r²SCAN+rVV10": -0.01, "HSE06-D3(BJ)": 0.04, "rev-vdW-DF2": -0.33, "RPBE": -0.48, "ωB97M-V": -0.01}, {"member": "NMe₂", "note": "Its own record lists a doubt. Its radical was aimed by rule.", "r²SCAN+rVV10": -0.8, "CCSD(T) on a cluster": -0.61, "HSE06-D3(BJ)": -0.77, "rev-vdW-DF2": -1.05, "RPBE": -1.58, "ωB97M-V": -0.77}], "agreement": {"margin": 0.03, "all methods but RPBE and CCSD(T) on a cluster": {"on_each_member's_sign": {"agree": 1, "disagree": 1}, "on_each_pair's_order": {"agree": 1, "disagree": 0}}, "all methods": {"on_each_member's_sign": {"agree": 1, "disagree": 1}, "on_each_pair's_order": {"agree": 1, "disagree": 0}}, "HSE06-D3(BJ) against r²SCAN+rVV10": {"on_each_member's_sign": {"agree": 1, "disagree": 0, "too_close_to_tell": 1}, "on_each_pair's_order": {"agree": 1, "disagree": 0}, "mean_difference": 0.04, "mean_absolute_difference_as_percent_of_the_mean_size": 9.9, "mean_absolute_difference_in_changes_between_members_as_percent_of_their_mean_size": 2.5}, "rev-vdW-DF2 against r²SCAN+rVV10": {"on_each_member's_sign": {"agree": 1, "disagree": 0, "too_close_to_tell": 1}, "on_each_pair's_order": {"agree": 1, "disagree": 0}, "mean_difference": -0.285, "mean_absolute_difference_as_percent_of_the_mean_size": 70.4, "mean_absolute_difference_in_changes_between_members_as_percent_of_their_mean_size": 8.9}, "ωB97M-V against r²SCAN+rVV10": {"on_each_member's_sign": {"agree": 1, "disagree": 0, "too_close_to_tell": 1}, "on_each_pair's_order": {"agree": 1, "disagree": 0}, "mean_difference": 0.015, "mean_absolute_difference_as_percent_of_the_mean_size": 3.7, "mean_absolute_difference_in_changes_between_members_as_percent_of_their_mean_size": 3.8}, "RPBE against r²SCAN+rVV10": {"on_each_member's_sign": {"agree": 1, "disagree": 0, "too_close_to_tell": 1}, "on_each_pair's_order": {"agree": 1, "disagree": 0}, "mean_difference": -0.625, "mean_absolute_difference_as_percent_of_the_mean_size": 154.3, "mean_absolute_difference_in_changes_between_members_as_percent_of_their_mean_size": 39.2}}}]}